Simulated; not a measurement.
{"material": "amorphous Hf₈₅Y₁₅ oxide", "family": "amorphous high-κ oxides", "design": {"base": "Hf", "second": "Y", "second_percent": 15, "third": null, "third_percent": 0, "fourth": null, "fourth_percent": 0, "nitrogen": 0}, "nominal_atomic_percent": {"Hf": 29.06, "O": 65.81, "Y": 5.13}, "method": "One cell of this glass, which learned potentials quenched from the melt and DFT then relaxed. One cell's values scatter about the glass's. Springs kept the hot anions from pairing. So fast a quench leaves more disorder than a real glass has, and the composition may really crystallise or unmix. VASP then calculated the cells in r²SCAN+rVV10 at one k-point, without spin. A learned potential proposes how the ions follow a strain or a field, and directions in which it slides are pinned. That can leave one cell's modulus a fifth too high. The moduli are Voigt's averages, an upper bound. Neighbours are counted within 1.32 times the cation's usual distance to its three nearest anions, and their means are over the cations. The mean bond length averages each kind of bond's median. The formation energy is from the elements' crystals and molecules, with no correction. The electrons' responses are plain r²SCAN's. The spectrum is of independent electrons on a finer mesh, with the empty bands raised by HSE06's shift. Tauc's line is fitted where α is 30,000 to 200,000 per cm, and no gap is given where it ends well below the cells' lowest transitions. The index is at 633 nm, from ε∞ in a finite field, with that spectrum's dispersion.", "check_against_measurements": {"summary": "Against measurements on dense films and bulk glasses of oxides and oxynitrides, this method's mean error, and its root-mean-square error in a change, were: density 1% low and 5% (45 cases); Young's modulus 18% low and 21% (29 cases); index 1% high and 3% (34 cases); dielectric constant κ 3% low and 37% (76 cases); Tauc gap 13% low and 23% (31 cases, and 1 with no value). Over amorphous materials of all sorts, they were 1% high and 2% for 50 bond lengths, and 1% high and 13% for 53 coordination numbers. No formation energy or thermal conductivity was compared.", "properties": {"density": {"bar": "met", "least_change_taken_as_resolved": "12%"}, "Young's modulus": {"bar": "missed, with an error in a change of 21% (23% among films), against a bar of 11% and 64% for predicting no change", "least_change_taken_as_resolved": "26%"}, "refractive index": {"bar": "missed, with an error in a change of 4.1% among films, against a bar of 3.5% and 19% for predicting no change", "least_change_taken_as_resolved": "7%"}, "dielectric constant κ": {"bar": "missed, with an error in a change of 37% (45% among films), against a bar of 15% and 90% for predicting no change", "least_change_taken_as_resolved": "57%"}, "Tauc gap": {"bar": "missed, with an error in a change of 23%, against a bar of 9% and 39% for predicting no change", "least_change_taken_as_resolved": "26%"}, "mean bond length": {"bar": "missed, with an error in a change of 2.7% among films, against a bar of 2% and 22% for predicting no change", "least_change_taken_as_resolved": "4%"}, "mean coordination number": {"bar": "missed, with an error in a change of 13% (15% among films), against a bar of 10% and 69% for predicting no change", "least_change_taken_as_resolved": "17%"}}}, "atoms_in_the_cell": {"Hf": 29, "O": 67, "Y": 6}, "density_g_per_cm3": 8.928, "youngs_modulus_gpa": 130.825, "mean_coordination": 6.486, "mean_bond_length_angstrom": 2.144, "formation_energy_ev_per_atom": -3.768, "static_dielectric_constant": 19.654, "refractive_index": 2.089, "tauc_gap_ev": 5.647, "bulk_modulus_gpa": 141.792, "shear_modulus_gpa": 48.59, "electronic_dielectric_constant": 4.238, "hse06_gap_between_levels_at_gamma_ev": 5.396, "failures": [], "structure_from_the_learned_potential": {"cubic_cell_side_angstrom": 10.852, "positions_angstrom": {"Hf": [[4.093, 9.192, 1.957], [6.486, 7.114, 1.403], [7.066, 2.11, 2.658], [4.321, 1.417, 0.917], [6.467, 7.66, 7.427], [2.31, 3.382, 6.31], [2.859, 1.245, 8.616], [10.094, 3.784, 1.536], [6.347, 10.175, 4.011], [0.208, 6.282, 6.941], [3.633, 9.435, 7.08], [3.748, 6.693, 4.938], [1.343, 9.196, 3.764], [3.511, 7.387, 9.869], [0.699, 9.082, 9.185], [9.581, 0.427, 3.842], [9.615, 3.356, 5.261], [0.753, 5.678, 3.911], [5.476, 3.916, 4.891], [8.204, 6.166, 4.533], [1.576, 4.531, 9.523], [0.651, 6.88, 0.804], [0.89, 0.257, 6.313], [6.295, 4.019, 0.383], [4.81, 4.397, 8.117], [9.038, 9.142, 6.634], [7.771, 4.103, 7.629], [3.547, 1.088, 4.247], [8.976, 6.329, 9.854]], "O": [[1.712, 6.623, 5.603], [7.889, 6.766, 2.752], [2.257, 5.742, 0.243], [2.528, 8.128, 8.277], [10.484, 9.745, 5.109], [3.26, 8.267, 3.684], [7.554, 4.313, 5.292], [5.539, 3.399, 2.864], [2.659, 1.218, 10.542], [3.591, 5.604, 9.073], [5.298, 5.439, 1.399], [7.213, 5.924, 10.727], [8.546, 2.223, 4.001], [6.336, 3.672, 9.229], [9.513, 4.878, 6.718], [4.522, 7.716, 0.739], [8.024, 3.561, 1.486], [6.293, 1.804, 0.771], [7.187, 9.721, 7.583], [3.565, 3.019, 4.638], [0.981, 4.613, 2.162], [6.323, 5.666, 7.506], [2.809, 1.302, 6.278], [10.125, 8.134, 10.571], [4.3, 3.331, 0.179], [0.094, 10.744, 10.34], [1.846, 8.311, 10.702], [8.34, 7.439, 8.257], [3.163, 3.2, 8.349], [10.305, 1.863, 2.193], [4.877, 10.43, 5.455], [7.287, 8.682, 0.32], [5.556, 5.872, 4.465], [0.721, 7.427, 2.725], [2.158, 9.465, 5.759], [0.288, 6.097, 9.271], [1.642, 0.413, 4.118], [10.098, 10.613, 7.629], [0.782, 3.96, 5.138], [4.808, 0.193, 2.783], [0.955, 1.971, 7.772], [10.502, 1.538, 5.346], [2.247, 9.903, 2.043], [10.701, 8.175, 7.53], [3.899, 4.824, 6.253], [7.613, 7.797, 5.672], [4.615, 0.231, 8.167], [4.689, 7.88, 6.344], [5.16, 8.287, 8.904], [5.875, 8.612, 2.901], [2.817, 5.537, 3.618], [2.956, 1.984, 2.3], [9.679, 4.679, 3.629], [8.015, 10.51, 5.222], [10.524, 10.072, 2.478], [7.788, 0.088, 2.635], [1.896, 10.427, 8.121], [5.788, 3.05, 6.801], [8.444, 2.262, 7.212], [9.864, 5.726, 0.777], [1.388, 4.747, 7.541], [8.227, 0.357, 10.008], [10.091, 6.778, 5.093], [4.61, 10.358, 0.289], [0.33, 3.26, 10.578], [6.08, 1.562, 4.526], [8.882, 4.44, 9.214]], "Y": [[1.133, 0.792, 1.336], [9.07, 9.909, 0.7], [6.534, 0.953, 6.651], [9.841, 1.499, 9.009], [6.312, 10.095, 9.773], [3.345, 4.355, 1.932]]}}, "structure_relaxed_by_dft": {"cubic_cell_side_angstrom": 10.804, "positions_angstrom": {"Hf": [[4.11, 9.128, 1.986], [6.461, 7.078, 1.369], [7.036, 2.002, 2.668], [4.345, 1.361, 0.936], [6.392, 7.721, 7.346], [2.281, 3.354, 6.291], [2.912, 1.282, 8.598], [10.05, 3.648, 1.274], [6.431, 9.859, 4.142], [0.13, 6.314, 6.926], [3.631, 9.442, 7.059], [3.722, 6.604, 4.915], [1.343, 9.073, 3.775], [3.51, 7.445, 9.794], [0.702, 9.127, 9.12], [9.564, 0.416, 3.819], [9.538, 3.366, 5.285], [0.764, 5.5, 3.797], [5.46, 3.823, 4.872], [7.943, 6.222, 4.534], [1.587, 4.573, 9.426], [0.619, 6.967, 0.765], [0.907, 0.268, 6.259], [6.29, 3.979, 0.422], [4.788, 4.443, 8.087], [9.053, 9.005, 6.502], [7.731, 4.136, 7.629], [3.6, 1.043, 4.259], [8.933, 6.333, 9.795]], "O": [[1.496, 6.661, 5.406], [7.892, 6.776, 2.707], [2.103, 5.648, 0.334], [2.489, 8.117, 8.209], [10.496, 9.705, 5.065], [3.267, 8.173, 3.684], [7.505, 4.304, 5.337], [5.505, 3.318, 2.79], [2.671, 1.188, 10.52], [3.567, 5.611, 9.13], [5.281, 5.396, 1.413], [7.194, 5.884, 10.672], [8.574, 2.268, 3.907], [6.306, 3.712, 9.197], [9.523, 4.827, 6.776], [4.509, 7.666, 0.719], [7.997, 3.522, 1.504], [6.319, 1.718, 0.751], [7.192, 9.658, 7.59], [3.547, 2.992, 4.628], [0.905, 4.163, 2.263], [6.276, 5.699, 7.44], [2.88, 1.257, 6.267], [10.046, 8.137, 10.49], [4.316, 3.257, 0.159], [0.113, 10.734, 10.303], [1.852, 8.32, 10.635], [8.301, 7.296, 8.081], [3.134, 3.247, 8.332], [10.089, 1.677, 1.931], [4.945, 10.337, 5.482], [7.284, 8.659, 0.287], [5.59, 5.838, 4.439], [0.679, 7.301, 2.73], [2.18, 9.43, 5.732], [0.257, 6.101, 9.182], [1.682, 0.375, 4.073], [10.12, 10.559, 7.567], [0.764, 3.907, 5.134], [4.879, 0.115, 2.844], [1.003, 2.021, 7.649], [10.489, 1.546, 5.277], [2.236, 9.757, 2.034], [10.688, 8.196, 7.552], [3.877, 4.825, 6.21], [7.168, 8.091, 5.421], [4.665, 0.309, 8.173], [4.552, 7.787, 6.351], [5.099, 8.35, 8.816], [5.852, 8.457, 2.887], [2.815, 5.442, 3.563], [3.0, 1.901, 2.325], [9.574, 4.94, 3.881], [8.079, 10.537, 5.254], [10.506, 9.951, 2.488], [7.744, 10.785, 2.705], [1.939, 10.436, 8.094], [5.743, 3.059, 6.82], [8.437, 2.305, 7.129], [9.9, 5.661, 0.753], [1.456, 4.845, 7.445], [8.22, 0.423, 9.915], [9.525, 7.157, 5.509], [4.591, 10.266, 0.301], [0.333, 3.202, 10.381], [6.061, 1.658, 4.581], [8.855, 4.397, 9.245]], "Y": [[1.177, 0.733, 1.381], [9.046, 9.968, 0.71], [6.57, 0.971, 6.654], [9.846, 1.515, 8.917], [6.32, 10.121, 9.734], [3.319, 4.245, 1.897]]}}, "run_times": ["melt and quench on the learned potential PET-MAD-S 1.6, 6 runs (97 to 102 atoms): 3,943 to 8,044 s each on 4 vCPUs (AMD EPYC, Intel Xeon).", "r²SCAN+rVV10 relaxation in VASP, 6 runs (97 to 102 atoms): 313 to 1,381 s each on 16 vCPUs (AMD EPYC, Intel Xeon).", "r²SCAN response to a field in VASP, 4 runs (97 to 102 atoms): 911 to 1,668 s each on 16 vCPUs (AMD EPYC).", "r²SCAN+rVV10 force constants in VASP, 4 runs (97 to 102 atoms): 541 to 764 s each on 16 vCPUs (AMD EPYC, Intel Xeon).", "r²SCAN+rVV10 elastic constants in VASP, 5 runs (97 to 102 atoms): 650 to 1,457 s each on 16 vCPUs (AMD EPYC, Intel Xeon).", "HSE06 levels in VASP, 4 runs (97 to 102 atoms): 176 to 384 s each on 16 vCPUs (AMD EPYC, Intel Xeon).", "r²SCAN optical spectrum in VASP, 4 runs (97 to 102 atoms): 570 to 704 s each on 16 vCPUs (AMD EPYC, Intel Xeon).", "r²SCAN+rVV10 elastic constants in VASP, with no result: 937 s on 16 vCPUs (AMD EPYC)."]}